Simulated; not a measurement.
{"formula": "CrFe3Pd12", "space_group": "P4/mmm", "property": "electric field gradients and quadrupole couplings", "method": {"name": "r²SCAN", "program": "our DFT code", "known_error": "In our tests on 74 crystals, none a known magnet or with a U, 83 quadrupole couplings lay typically 10% from the measured ones, but small ones can be far off, and in four salts with nearly degenerate d orbitals Fe's Mössbauer splittings were mostly 1.6 to 3 times too large."}, "notes": ["The gradients are for atoms at rest. Vzz is the tensor's principal value of largest size. A coupling is the size of eQVzz/h, for the isotope's tabulated quadrupole moment Q (Stone, IAEA, INDC(NDS)-0833, 2021). A site's number counts its element's sites in the structure's order.", "The gradients are those of the magnetic state, whose order, uneven filling of the orbitals or slight distortion can give a site a gradient or an asymmetry that the structure's symmetry forbids. Where it makes a site's atoms differ, the largest is given. An NQR line leaves out the hyperfine field of that order, which would split it.", "The remaining notes are on the crystal's structure and ground state.", "r²SCAN puts the magnetic metals Cr, Fe and Co too low in energy beside many of their compounds, so one that has been made can seem unstable, most of all where that element is among its competing phases.", "r²SCAN can give a metal moments that are too large, or that the real one lacks, and can choose the wrong order."], "caution": "Some of these results are doubtful; see the notes after them.", "values": {"sites": {"Cr": {"Vzz_1e21_V_per_m2": -1.35, "asymmetry": 0.0, "Vzz_axis": "along c", "isotope": "53Cr", "quadrupole_coupling_size_MHz": 4.89, "highest_NQR_line_MHz": 2.44}, "Fe1": {"Vzz_1e21_V_per_m2": 0.02}, "Fe2": {"Vzz_1e21_V_per_m2": -1.23, "asymmetry": 0.0}, "Pd1": {"Vzz_1e21_V_per_m2": -5.7, "asymmetry": 0.0, "isotope": "105Pd", "quadrupole_coupling_size_MHz": 90.9, "highest_NQR_line_MHz": 27.3}, "Pd2": {"Vzz_1e21_V_per_m2": -2.28, "asymmetry": 0.0, "isotope": "105Pd", "quadrupole_coupling_size_MHz": 36.4, "highest_NQR_line_MHz": 10.9}, "Pd3": {"Vzz_1e21_V_per_m2": -3.03, "asymmetry": 0.0, "isotope": "105Pd", "quadrupole_coupling_size_MHz": 48.3, "highest_NQR_line_MHz": 14.5}, "Pd4": {"Vzz_1e21_V_per_m2": -3.78, "asymmetry": 0.0, "isotope": "105Pd", "quadrupole_coupling_size_MHz": 60.4, "highest_NQR_line_MHz": 18.1}, "Pd5": {"Vzz_1e21_V_per_m2": -2.68, "asymmetry": 0.16, "isotope": "105Pd", "quadrupole_coupling_size_MHz": 42.8, "highest_NQR_line_MHz": 12.8}}}, "structure": {"cell": {"a": 3.875, "c": 15.443}, "sites": [["Cr", "1a", 0, 0, 0], ["Fe", "1b", 0, 0, 0.5], ["Fe", "2g", 0, 0, 0.25], ["Pd", "1c", 0.5, 0.5, 0], ["Pd", "1d", 0.5, 0.5, 0.5], ["Pd", "2h", 0.5, 0.5, 0.252], ["Pd", "4i", 0, 0.5, 0.129], ["Pd", "4i", 0, 0.5, 0.3761]], "relaxed_in": "r²SCAN", "starting_structure": "a calculated one from the Alexandria database"}, "ground_state": {"method": "r²SCAN", "program": "our DFT code", "energy_above_hull_meV_per_atom": 11, "magnetic_order": "ferrimagnetic"}, "notes_on_the_results": {"notes": ["At Cr, a coarser mesh of k-points changes the gradient by 5%.", "By Löwdin's projections, Cr's d orbitals hold 4.83 electrons, and dxy + dx²−y² − (dxz + dyz)/2 − dz² is −0.10, with z along the axis of Vzz. These counts move charge from anions to cations, so they compare only between sites with like neighbours, and to about 0.03 electron. A positive imbalance makes Vzz more positive, but uneven p orbitals, which aren't counted, often outweigh it.", "The gradient at Pd1, Pd2, Pd3, Pd4 and Pd5 is what is left of large parts that cancel. In our repeats of gradients over 0.3 × 10²¹ V/m² that passed our other checks, our DFT code's and VASP's sizes differed by over a quarter at 3 of 36 sites of Pd and 12 of 55 of Pt.", "At Fe1, Fe2, Pd1, Pd2, Pd3, Pd4 and Pd5, a coarser mesh of k-points may change the gradient by up to a quarter, or by 0.04 × 10²¹ V/m² where it is small.", "At Fe1 the asymmetry comes out as 0.00. Only Vzz is given as a value, and it shows only that the gradient is near zero, since in a metal so small a one may be mostly the k-mesh's noise."]}, "run_times": {"this_property": ["Our DFT code, r²SCAN single point with electric field gradients, 2 runs (16 atoms, spin-polarised): 54 s (768 k-points) and 61 s (392 k-points) on 16 vCPUs.", "Our DFT code, r²SCAN single point (16 atoms, 864 k-points, spin-polarised): 76 s on 16 vCPUs (AMD EPYC).", "Together these used 51 vCPU-minutes."]}}